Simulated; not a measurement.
{"formula": "GeSe2", "space_group": "P2_1/c", "property": "relaxed structure and formation energy", "method": {"name": "r²SCAN+rVV10", "program": "dft", "known_error": "On layered crystals in our tests, it missed measured formation enthalpies by 0.08 eV per atom and volumes by 1.9% on average. Its competing phases and elements may have used one too. Put on one zero, their energies agreed within 0.13 meV per atom in nine of ten, but about one magnetic run in fifty ended in another state."}, "notes": ["A learned potential took the relaxation's first steps, and DFT finished it. No distortion of lower symmetry was looked for, except any that an order of spins or orbitals brings, so the crystal may be unstable against one.", "The hull is built from a list of measured and predicted phases of these elements, in the same method. Most of those were relaxed by a learned potential and then loosely by DFT, which in a few left the potential's cell as it was.", "A label such as Ge1 counts that element's sites, in the structure's order.", "The formation energy is relative to diamond Ge and trigonal Se.", "A real form can lie above another if it is made at high pressure or temperature. DFT can also misrank two forms, as r²SCAN puts rutile above anatase, and hcp Co above bcc.", "The gap in r²SCAN+rVV10 is typically 20 to 30% too narrow, by our tests."], "values": {"formation_energy_eV_per_atom": -0.292, "energy_above_hull_meV_per_atom": 9, "cohesive_energy_eV_per_atom": 3.45, "band_gap_eV": 1.85, "gap_is_direct": true, "least_direct_gap_eV": 1.85, "density_g_per_cm3": 4.34, "volume_Å3_per_atom": 29.4, "magnetic_order": "none", "dimensions_of_bonding": 2, "is_polar": false, "nearest_neighbours_Å": {"Ge–Se": 2.35}, "neighbours": {"Ge1, Ge2, Ge3 and Ge4": "4 Se at 2.35 to 2.38 Å [GeSe₄ tetrahedron, angles 94 to 116°]", "Se1, Se2, Se3, Se4, Se5, Se6, Se7 and Se8": "2 Ge at 2.35 to 2.38 Å (80 to 100° apart)"}, "shortest_distances_of_other_pairs_Å": {"Ge–Ge": 3.06}, "lowest_mixture_of_other_formulas": [{"formula": "Ge4Se9", "space_group": "Pca2_1", "share_of_atoms": 0.867, "formation_energy_eV_per_atom": -0.271, "structure_is_from": "the Materials Project"}, {"formula": "GeSe", "space_group": "R-3m", "share_of_atoms": 0.133, "formation_energy_eV_per_atom": -0.242, "structure_is_from": "Alexandria"}], "energy_above_that_mixture_meV_per_atom": -25}, "measured": ["Measured: band gap 2.5 eV (crystalline).", "Measured: band gap 2.74 eV (at an unstated temperature).", "Measured on GeSe2 (phase not stated): cohesive energy 3.14 eV per atom (heats of formation).", "Measured: density 4.39 g/cm³ (layered, α-GeS2 type).", "Measured: formation enthalpy -102 kJ/mol (by combustion calorimetry in fluorine).", "Measured: formation enthalpy -0.353 eV per atom (by combustion calorimetry in fluorine)."], "structure": {"cell": {"a": 7.035, "b": 16.937, "c": 11.844, "beta": 90.84}, "sites": [["Ge", "4e", 0.1708, 0.1492, 0.2772], ["Ge", "4e", 0.1592, 0.5005, 0.2994], ["Ge", "4e", 0.342, 0.1537, 0.7216], ["Ge", "4e", 0.326, 0.6903, 0.2269], ["Se", "4e", 0.0824, 0.6605, 0.0948], ["Se", "4e", 0.1585, 0.2449, 0.1334], ["Se", "4e", 0.174, 0.0223, 0.1927], ["Se", "4e", 0.2296, 0.116, 0.9019], ["Se", "4e", 0.2774, 0.0358, 0.6195], ["Se", "4e", 0.326, 0.6775, 0.791], ["Se", "4e", 0.3278, 0.6071, 0.3863], ["Se", "4e", 0.4259, 0.1705, 0.4034]], "relaxed_in": "r²SCAN+rVV10", "before_relaxation": {"source": "a calculated one from the Materials Project", "space_group": "P2_1/c", "cell": {"a": 7.108, "b": 17.102, "c": 12.245, "beta": 91.08}, "sites": [["Ge", "4e", 0.1576, 0.1511, 0.2762], ["Ge", "4e", 0.1669, 0.5001, 0.2949], ["Ge", "4e", 0.3361, 0.155, 0.7195], ["Ge", "4e", 0.3404, 0.6888, 0.2253], ["Se", "4e", 0.0925, 0.6626, 0.0993], ["Se", "4e", 0.151, 0.2447, 0.1349], ["Se", "4e", 0.1608, 0.0252, 0.1951], ["Se", "4e", 0.228, 0.1164, 0.894], ["Se", "4e", 0.2776, 0.0379, 0.6204], ["Se", "4e", 0.3371, 0.6812, 0.7921], ["Se", "4e", 0.3453, 0.6034, 0.3768], ["Se", "4e", 0.4114, 0.172, 0.3999]]}}, "notes_on_the_results": {"notes": ["Through their 4 Se, Ge1 and Ge4 each share corners with 4 Ge (Ge–Se–Ge 96 to 100°). Through their 4 Se, Ge2 and Ge3 each share an edge with 1 Ge, and corners with 2 Ge (Ge–Se–Ge 96 to 100°).", "The strongest bonds, judged by their lengths, form layers, and the shortest contact between those is Se–Se at 3.55 Å.", "The crystal lies 9 meV per atom above another structure of this formula, one from the Materials Project in space group I-42d, whose strongest bonds, judged by their lengths, form a three-dimensional network. That structure has a formation energy of −0.301 eV per atom and 27.1 Å³ per atom, and is listed with 6 atoms in its primitive cell. On its own mesh of k-points, that structure's gap is 1.9 eV in r²SCAN+rVV10. The Materials Project or the COD lists a sample in that space group.", "The GeSe in the mixture lies 29 meV per atom below a measured form, which is in space group Pnma (COD 1528768).", "The relaxed crystal is itself among the listed phases, one from the Materials Project, and the Materials Project or the COD lists a sample in its space group.", "No moments survive from a start with parallel spins.", "The band gap is direct, at Γ."]}, "run_times": {"relaxation_and_ground_state": ["The learned potential PET-MAD, first guess at the structure, which DFT may not use (48 atoms): 12 s on 4 vCPUs (AMD EPYC).", "r²SCAN+rVV10 single point (48 atoms, 8 k-points, spin-polarised): 34 s on 16 vCPUs (AMD EPYC).", "r²SCAN+rVV10 relaxation, 2 runs (48 atoms): 47 s (8 k-points, 8 steps) and 64 s (36 k-points, 2 steps) on 16 vCPUs (AMD EPYC).", "r²SCAN+rVV10 single point with band energies, 3 runs (48 atoms, 8 k-points): from 32 s (bands at 10 k-points) to 59 s (bands at 27 k-points) on 16 vCPUs (AMD EPYC), summing to 2.3 min.", "Together these used 76 vCPU-minutes."]}}